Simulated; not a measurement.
{"formula": "Ca5Si2As2", "space_group": "Cmce", "property": "orbital make-up of the electronic states", "method": {"name": "r²SCAN+rVV10, with Löwdin's projections of the states", "program": "our DFT code", "known_error": "In our tests on 61 crystals, our DFT code and VASP agreed within 0.05 eV on a centre and 1 point on a share nine times in ten, but another choice of orbitals often changes a share by 10 to 60% of itself, and typically moves a centre by 0.1 eV, or by 0.3 for an early metal's d and 0.7 for a metal's p."}, "notes": ["Our DFT code projects the states on free atoms' orbitals, made orthogonal by Löwdin's method, and our own script averages over energy, so counts and shares are approximate.", "A shell's centre is the mean energy of the middle 80% of its filled states, over all its element's atoms, and its marks are the means around their 10% and 90% points. Its count includes its share of the bonds, so a formally empty shell has one too.", "Energies are from the valence-band top, and states are counted down to −17 eV. A shell may have gaps between its marks, so its centre is a mean and needn't be a level. Weight in a distant band can pull a mark far out, and the centre too.", "The shares of the highest filled and the lowest empty state are means over any states that are degenerate with them. Those within 0.3 eV can differ, since a flatter band nearby can outweigh that state.", "The rest of the states lies in shells that aren't named, such as most elements' outer s, or in no orbital, as between the atoms. Most metals' empty p shells aren't projected on, so their neighbours' counts and shares take in part of that weight.", "The empty d shell of Ca is projected on for the shares, and not for the counts.", "The d shell of Ca is wide enough to take in part of the neighbours' states, so its weight in the filled states can be too high.", "The remaining notes are on the crystal's structure and ground state.", "r²SCAN+rVV10 can choose the wrong magnetic order, or give one to a crystal that really has none."], "caution": "The crystal's structure or ground state is in some doubt; see the notes after the results.", "values": {"filled_shells": {"Si 3p": {"electrons_per_atom": 3.7, "centre_eV": -1.98, "lower_mark_eV": null, "upper_mark_eV": -0.4}, "As 4s": {"electrons_per_atom": 1.8, "centre_eV": -9.76, "lower_mark_eV": -10.0, "upper_mark_eV": -9.0}, "As 4p": {"electrons_per_atom": 4.9, "centre_eV": -1.62, "lower_mark_eV": -2.8, "upper_mark_eV": -0.7}}, "shares_within_0.3_eV_of_the_valence_band_top_percent": {"Si 3p": 37, "Ca 3d": 29, "As 4p": 29, "the rest": 4}, "shares_within_0.3_eV_of_the_conduction_band_bottom_percent": {"Si 3p": 48, "Ca 3d": 37, "As 4p": 9, "the rest": 5}, "shares_of_the_highest_filled_state_percent": {"As 4p": 43, "Ca 3d": 31, "Si 3p": 25, "the rest": 1}, "shares_of_the_lowest_empty_state_percent": {"Si 3p": 46, "Ca 3d": 38, "As 4p": 9, "the rest": 7}}, "structure": {"cell": {"a": 15.293, "b": 7.746, "c": 7.763}, "sites": [["Ca", "4a", 0, 0, 0], ["Ca", "16g", 0.1465, 0.1731, 0.3313], ["Si", "8f", 0, 0.1045, 0.6053], ["As", "8d", 0.1962, 0, 0]], "relaxed_in": "r²SCAN+rVV10", "starting_structure": "a calculated one from the Alexandria database"}, "ground_state": {"method": "r²SCAN+rVV10", "program": "our DFT code", "energy_above_hull_meV_per_atom": 75, "magnetic_order": "antiferromagnetic"}, "notes_on_the_results": {"notes": ["Part of Si 3p lies far down, among the s bands, which pull its lower mark down to −4.4 eV, so that isn't given as a value.", "The remaining notes are on the crystal's structure and ground state.", "In r²SCAN+rVV10, a gap as narrow as this crystal's is often half the real one, or less."]}, "run_times": {"this_property": ["Our DFT code, r²SCAN+rVV10 single point with density of states, 2 runs (36 atoms, 48 k-points, 196-point k-mesh for the density of states, spin-polarised): 8.0 to 9.6 min each on 16 vCPUs (Intel Xeon).", "Of these, the runs added for the analysis of the shells (methods run: r²SCAN+rVV10) used 2.1 vCPU-hours.", "Of these, the runs added for the analysis of the band edges (methods run: r²SCAN+rVV10) used 2.5 vCPU-hours.", "A calculation may also rest on runs that weren't added for it."]}}